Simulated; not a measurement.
{"formula": "K(NH3)2I", "space_group": "C2/c", "property": "refractive index and optical absorption", "method": {"name": "r²SCAN+rVV10 by independent particles, moved to HSE06's gap, without excitons, local fields, phonons or spin–orbit coupling", "program": "dft", "known_error": "In our tests on 54 crystals with direct gaps over 1.2 eV, it missed the refractive index measured below the gap by 3% on average, while Abbe numbers were about a quarter too high, and absorption near the edge was often only half the measured."}, "notes": ["Local fields would lower the index and the absorption most for light polarised perpendicular to its layers. In our tests on four layered semiconductors, that index less the one within the layers was 0.2 to 0.6 too high, so a large birefringence may be half the real one, and a small one many times too small or of the wrong sign. If p, d or f levels of I form a band edge, spin–orbit coupling mixes them, which can shrink the spread between polarisations.", "The onsets rest on HSE06's gap, which is too narrow in such halides, and leave out excitons, which lower a real edge and so take back part of that error. In our tests on five, that gap lay from 1.5 eV under the measured edge of absorption to 0.3 above it.", "The remaining notes are on the crystal's structure and ground state.", "The gap in r²SCAN+rVV10 is typically 20 to 30% too narrow, by our tests.", "With spin–orbit coupling a gap in r²SCAN+rVV10 is usually too narrow, so it needn't be nearer the real one than the gap without."], "caution": "Some of these results are doubtful; see the notes after them.", "structure": {"cell": {"a": 6.578, "b": 14.407, "c": 6.897, "beta": 120.76}, "sites": [["K", "4e", 0, 0.0028, 0.25], ["N", "8f", 0.1832, 0.1445, 0.6005], ["H", "8f", 0.0719, 0.1986, 0.5737], ["H", "8f", 0.2306, 0.34, 0.4831], ["H", "8f", 0.1923, 0.3531, 0.232], ["I", "4e", 0, 0.6146, 0.25]], "relaxed_in": "r²SCAN+rVV10", "starting_structure": "a calculated one from the Alexandria database"}, "values": {"refractive_index_at_long_wavelengths": 1.66, "electronic_permittivity": 2.77, "refractive_index_at_589_nm": 1.7, "refractive_index_at_589_nm_by_polarisation": {"nearly perpendicular to the bc plane": 1.67, "along b": 1.69, "at 4° from c": 1.73}, "birefringence_at_long_wavelengths": 0.048, "birefringence_at_589_nm": 0.054, "abbe_number": 31, "onset_of_direct_absorption_at_1_per_μm_eV": 4.88, "onset_above_band_gap_eV": 0.07, "onset_of_direct_absorption_at_10_per_μm_eV": 5.62, "direct_absorption_at_589_nm_per_μm": 0, "efficiency_of_an_ideal_solar_cell_0.5_μm_thick_by_direct_absorption_percent": 0.0}, "ground_state": {"method": "r²SCAN+rVV10", "program": "dft", "energy_above_hull_meV_per_atom": 6, "magnetic_order": "none"}, "notes_on_the_results": {"notes": ["Every transition is moved up by 0.62 eV, which makes the least direct gap 4.81 eV, as in HSE06. That is also its band gap.", "The transition across r²SCAN+rVV10's least direct gap, at Γ, is allowed: its Kane energy 2|p|²/m is 2.01 eV, as a mean over polarisations.", "Some polarisation reaches 1 per μm at 4.82 eV, and at 5.19 eV all of them do, a spread of 0.37 eV. The first polarisation lies along b and the last at 8° from a, 90° apart.", "Up to 12 eV, the mean ε₂, smoothed by 0.1 eV, has peaks of 4.0 at 8.1 eV and 4.0 at 9.1 eV.", "Spin–orbit coupling, which is left out, narrows the least direct gap by 0.24 eV, and may move the onsets by as much."]}, "run_times": {"this_property": ["HSE06 single point with band energies (20 atoms, 20 k-points, bands at 3 k-points): 15 s on 16 vCPUs (Intel Xeon).", "r²SCAN+rVV10 single point with independent-particle optics (20 atoms, 60 k-points, 103 bands, k·p interpolation between the k-points): 68 s on 4 vCPUs (Intel Xeon).", "r²SCAN+rVV10 single point with independent-particle optics (20 atoms, 60 k-points, 1 k-point for the optics, 35 empty bands): 50 s on 4 vCPUs (Intel Xeon).", "Together these used 12 vCPU-minutes."]}}